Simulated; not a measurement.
{"formula": "Ta2VAu2", "space_group": "I4/mmm", "property": "Mössbauer parameters", "of": {"nucleus": "197Au"}, "method": {"name": "r²SCAN", "program": "dft", "known_error": "Those of linear gold(I) were 11 to 38% too small, and those of square-planar gold(III) up to 1.9 mm/s off, most of all where the measured one is near zero."}, "notes": ["Spin–orbit coupling is left out, which can move the gradients at and beside Ta and Au. In our tests it moved some heavy elements' by next to nothing, and Bi's in Bi₂Se₃ by over half.", "The line was fitted to shifts from −1.47 to +2.45 mm/s, so one outside that range may be further off."], "values": {"sites": {"Au": {"isomer_shift_mm_per_s": null, "quadrupole_splitting_mm_per_s": -1.34, "Vzz_1e21_V_per_m2": -12.7, "asymmetry": 0, "Vzz_axis": "along c (towards a neighbouring V)"}}}, "structure": {"cell": {"a": 3.289, "c": 15.408}, "sites": [["Ta", "4e", 0, 0, 0.4049], ["V", "2a", 0, 0, 0], ["Au", "4e", 0, 0, 0.1962]], "relaxed_in": "r²SCAN", "starting_structure": "a calculated one from the Open Quantum Materials Database"}, "ground_state": {"method": "r²SCAN", "program": "dft", "energy_above_hull_meV_per_atom": 18, "magnetic_order": "none"}, "notes_on_the_results": {"notes": ["The parameters are for atoms at rest. Velocities are for the γ ray of 77.3 keV. The splitting has the sign of eQVzz, for the ground level's tabulated quadrupole moment Q of +547 mb (Stone, IAEA, INDC(NDS)-0833, 2021).", "At Au the isomer shift comes out as +3.82 mm/s.", "By Löwdin's projections in the DFT code, Au's d orbitals hold 9.55 electrons, and dxy + dx²−y² − (dxz + dyz)/2 − dz² is +0.03, with z along the axis of Vzz. These counts move charge from anions to cations, so they compare only between sites with like neighbours, and to about 0.03 electron. A positive imbalance makes Vzz more positive, but uneven p orbitals, which aren't counted, often outweigh it.", "The isomer shift is against a source in Pt, from the density at the nucleus by a straight line that is fitted to the measured shifts of 12 sites. It misses those by nearly a fifth of their range, so the shift isn't given as a value."]}, "run_times": {"this_property": ["r²SCAN single point with electric field gradients (5 atoms, 5,400 k-points): 92 s on 4 vCPUs (Intel Xeon).", "r²SCAN single point with electric field gradients on a coarser k-mesh as a check (5 atoms, 2,352 k-points): 52 s on 4 vCPUs (Intel Xeon).", "r²SCAN single point (5 atoms, 1,125 k-points): 11 s on 4 vCPUs (AMD EPYC).", "Together these used 10 vCPU-minutes."]}}